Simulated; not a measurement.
{"film": "amorphous In–Ga–Zn oxide (In:Ga:Zn = 3:1:1)", "defect": "two H in an oxygen vacancy", "method": "Plane-wave PAW DFT in VASP 6.6.1, with the potentials In_d, Ga_d_GW, Zn, O and H, at 450 eV, in a periodic amorphous cell of about 72 metal atoms, made self-consistent at the one k-point (¼, ¼, ¼). Each run begins with a rough one in PBEsol, which in a charged cell gives a BRMIX warning, as it starts from neutral atoms. Every run is a single point at a structure that r²SCAN relaxed in our DFT code, in a cell that a learned potential had quenched. A defect's structure is a minimum from a search about one site. It needn't be the lowest there, nor its charge the stable one. The cell has one defect for about 100 O, and a uniform background cancels any charge. Its O are matched to the perfect film's by the least movement, which also names any vacant site, and a distance from the defect is from the nearest of that site and its H. r²SCAN and LAK are meta-GGAs, and HSE06 is a screened hybrid. A hyperfine coupling, as ESR or ENDOR sees it, is between the cell's one unpaired electron and a nucleus, with the atoms at rest, scalar relativity and no spin–orbit coupling. It has an isotropic (Fermi contact) part and a dipolar one, and its principal values include both. The core's polarisation is included for O, and left out for the metals. The nuclear g-factors are 5.586 for ¹H, −0.758 for ¹⁷O, 1.231 for ¹¹⁵In, 1.344 for ⁶⁹Ga and 0.350 for ⁶⁷Zn, from PySCF's table. An atom's spin is that within its own sphere, so the atoms' spins add up to less than one, and H's small sphere holds only about 37% of a neutral H atom's. The spread is the share of the atoms over which the spin lies, by the participation ratio of their spins' sizes. The pattern's standard deviation is that in field of all the ESR lines together, resolved splittings included, from the couplings of all the cell's In, Ga and H, taken as those isotopes, over all directions, at a g of 2 and in a much greater field. It isn't one line's width, and where one nucleus gives most of it, ESR may see separate lines. In, Ga and Zn count as bonded to O within 2.65, 2.35 and 2.5 Å, and to H within 2.45, 2.2 and 2.25, and H to O within 1.3.", "film's_making": "The film is modelled by 8 cubic, periodic and stoichiometric cells of 168 atoms, with no surface and no hydrogen of their own. A learned potential cooled each from a melt, at 10 K/ps from 1,900 to 700 K, at no pressure. r²SCAN relaxed the cells to zero pressure, though a cube keeps a shear stress of about 1 GPa, and aged them: it put a vacancy (neutral, and +2) or a proton at each O, or a hydride beside each metal atom, relaxed, undid that and relaxed again, and kept any form that was over 0.04 eV lower with no O–O or metal–metal bond. A wider search can still find lower ones. A sputtered or ALD film isn't made so, and its structure may differ.", "known_errors": "Such a form is almost never the stable one, and many sites have none. Of about 2,100, 99% lay over the mean of the two neighbouring charges in HSE06, and a neutral H atom by 1.7 to 3.2 eV. In eight small radicals in r²SCAN, each element's largest principal values were on average within 3% of those of PySCF with all electrons. In another, whose spin lies in a p orbital of O, r²SCAN's isotropic part there was 50% too large, and HSE06's 4%. At a Zn with spin in its d shell, the core's term that is left out can exceed the isotropic coupling. In six defects' cells in r²SCAN, four k-points moved the largest isotropic coupling by at most 3%, though in three the gap closed, so a larger cell, which wasn't tried, might not hold the electron so. LAK's and HSE06's values are at r²SCAN's structure, and would differ at their own. No second code has repeated a film.", "lab_check": "Against the largest principal values at ten nuclei, of interstitial Zn in ZnSe, H in CaF₂, muonium in MgO and the radicals ZnH, GaO and InO, HSE06's median miss was 5%, with eight within 30%, which passes our bars of 15% and three quarters. r²SCAN's was 5%, and LAK's 6%. But the only Ga and In among them, in GaO and InO, were 46 and 68% too small in HSE06, 30 and 44% in r²SCAN, and 10 and 12% in LAK. We found no measured coupling of a vacancy, or in a film.", "series": "Hyperfine couplings: pairs of H in oxygen vacancies in amorphous In–Ga–Zn oxide (In:Ga:Zn = 3:1:1)", "cell": {"name": "cell 4, site 144", "atoms_with_no_defect": "In42 Ga14 Zn14 O98", "side_Å": 13.01, "film's_density_g/cm³": 6.27}, "charge": "+1", "hydrogen_is": "two H on metals", "metals_about_the_vacant_site_in_the_perfect_film": "InZn3", "about_this_form": ["This form is a minimum in r²SCAN, but not in HSE06. Relaxing it in HSE06 in our DFT code led to another structure, with a move of 2.7 Å and a formation energy about 1.4 eV lower. All values here, HSE06's included, are at r²SCAN's structure."], "electrons": "one fewer than O²⁻, OH⁻, H⁻ and H₂ need, as with a neutral H atom or a hole on O", "energy_over_the_mean_of_the_two_neighbouring_charges'_forms_in_HSE06_in_dft,_which_is_positive_if_this_form_is_never_the_stable_one_eV": 2.38, "spin's_spread": {"r²SCAN": 0.069, "LAK": 0.071, "HSE06": 0.045}, "atom_with_the_most_spin_in_its_sphere": {"r²SCAN": "H 167", "LAK": "H 167", "HSE06": "H 167"}, "nuclei,_which_are_any_H_and_the_atoms_with_the_most_spin_or_contact_density": [{"nucleus": "¹H of atom 167", "neighbours_(and_how_many_O_each_metal_has)": "Zn at 1.82 Å (3 O), Zn at 1.98 Å (4 O); nearest O at 2.49 and 2.70 Å", "spin_in_s,_p_and_d": {"r²SCAN": "0.152 0.000 0.000", "LAK": "0.146 0.000 0.000", "HSE06": "0.205 0.000 0.000"}, "isotropic_coupling_MHz": {"HSE06": 771}, "principal_values_MHz": {"HSE06": [769, 771, 774]}}, {"nucleus": "¹H of atom 168", "neighbours_(and_how_many_O_each_metal_has)": "In at 1.77 Å (4 O), Ga at 2.02 Å (4 O); nearest O at 2.36 and 2.60 Å", "spin_in_s,_p_and_d": {"r²SCAN": "0.039 0.000 0.000", "LAK": "0.035 0.000 0.000", "HSE06": "0.048 0.000 0.000"}, "isotropic_coupling_MHz": {"HSE06": 182}, "principal_values_MHz": {"HSE06": [179, 181, 185]}}, {"nucleus": "¹⁷O of atom 125", "neighbours_(and_how_many_O_each_metal_has)": "Zn at 1.91 Å (4 O), Zn at 1.99 Å (4 O), Zn at 2.08 Å (4 O), In at 2.27 Å (6 O)", "from_the_defect_Å": 2.49, "in_the_perfect_film": "Zn at 1.98 Å (5 O), Zn at 2.02 Å (4 O), Zn at 2.04 Å (4 O), In at 2.17 Å (6 O)", "moved_from_there_Å": 0.1, "spin_in_s,_p_and_d": {"r²SCAN": "0.002 0.116 0.000", "LAK": "0.003 0.123 0.000", "HSE06": "0.003 0.133 0.000"}, "isotropic_coupling_MHz": {"HSE06": -13.6}, "principal_values_MHz": {"HSE06": [11.6, 12.0, -64.3]}}, {"nucleus": "¹⁷O of atom 139", "neighbours_(and_how_many_O_each_metal_has)": "Zn at 1.95 Å (4 O), Zn at 1.98 Å (3 O), Zn at 2.03 Å (4 O), Zn at 2.11 Å (4 O)", "from_the_defect_Å": 2.7, "in_the_perfect_film": "Zn at 1.96 Å (4 O), Zn at 2.01 Å (4 O), Zn at 2.03 Å (4 O), Zn at 2.05 Å (4 O)", "moved_from_there_Å": 0.07, "spin_in_s,_p_and_d": {"r²SCAN": "0.002 0.080 0.000", "LAK": "0.002 0.084 0.000", "HSE06": "0.002 0.078 0.000"}, "isotropic_coupling_MHz": {"HSE06": -10.6}, "principal_values_MHz": {"HSE06": [4.2, 4.3, -40.3]}}, {"nucleus": "⁶⁷Zn of atom 56", "neighbours": "O at 1.91, 1.94, 1.98 and 2.15 Å; H at 1.98 Å; nearest metal Zn at 2.82 Å", "from_the_defect_Å": 1.98, "in_the_perfect_film": "O at 1.91, 1.98, 2.06, 2.11 and 2.25 Å; nearest metal Zn at 2.56 Å", "moved_from_there_Å": 0.06, "spin_in_s,_p_and_d": {"r²SCAN": "-0.011 -0.005 0.063", "LAK": "-0.011 -0.006 0.068", "HSE06": "-0.014 -0.005 0.054"}, "isotropic_coupling_MHz": {"HSE06": -60.6}, "principal_values_MHz": {"HSE06": [-50.8, -58.4, -72.5]}}, {"nucleus": "⁶⁷Zn of atom 57", "neighbours": "O at 1.98, 1.98 and 2.00 Å; H at 1.82 Å; nearest metal In at 3.11 Å", "from_the_defect_Å": 1.82, "in_the_perfect_film": "O at 1.96, 2.03, 2.03 and 2.04 Å; nearest metal Zn at 3.12 Å", "moved_from_there_Å": 0.19, "spin_in_s,_p_and_d": {"r²SCAN": "-0.004 0.015 0.032", "LAK": "-0.004 0.014 0.033", "HSE06": "-0.003 0.020 0.030"}, "isotropic_coupling_MHz": {"HSE06": -19.2}, "principal_values_MHz": {"HSE06": [-4.9, -24.0, -28.7]}}, {"nucleus": "⁶⁷Zn of atom 67", "neighbours": "O at 1.90, 1.92, 2.07 and 2.11 Å; nearest metal In at 3.08 Å", "from_the_defect_Å": 4.74, "in_the_perfect_film": "O at 1.91, 1.94, 2.05 and 2.11 Å; nearest metal In at 3.06 Å", "moved_from_there_Å": 0.08, "spin_in_s,_p_and_d": {"r²SCAN": "-0.002 0.002 0.011", "LAK": "-0.002 0.002 0.012", "HSE06": "-0.001 0.002 0.005"}, "isotropic_coupling_MHz": {"HSE06": -6.3}, "principal_values_MHz": {"HSE06": [-4.6, -6.6, -7.6]}}, {"nucleus": "¹¹⁵In of atom 20", "neighbours": "O at 2.08, 2.13, 2.19, 2.22, 2.27 and 2.40 Å; nearest metal Ga at 3.08 Å", "from_the_defect_Å": 4.6, "in_the_perfect_film": "O at 2.10, 2.13, 2.17, 2.22, 2.24 and 2.36 Å; nearest metal Ga at 3.09 Å", "moved_from_there_Å": 0.06, "spin_in_s,_p_and_d": {"r²SCAN": "-0.001 -0.001 0.002", "LAK": "-0.002 -0.001 0.002", "HSE06": "-0.002 0.000 0.002"}, "isotropic_coupling_MHz": {"HSE06": -42.4}, "principal_values_MHz": {"HSE06": [-38.7, -43.8, -44.5]}}], "ESR_pattern's_standard_deviation_mT": {"whole": {"r²SCAN": 12.4, "LAK": 12.0, "HSE06": 15.3}, "without_the_nucleus_that_adds_most": {"r²SCAN": 6.6, "LAK": 6.8, "HSE06": 6.7}}, "run_times": ["r²SCAN single point with spin, and hyperfine couplings, in VASP (169 atoms): 3,433 s on 16 vCPUs (AMD EPYC).", "LAK single point with spin, and hyperfine couplings, in VASP (169 atoms): 1,687 s on 16 vCPUs (AMD EPYC).", "HSE06 single point with spin, and hyperfine couplings, in VASP (169 atoms): 3,751 s on 32 vCPUs (Intel Xeon)."]}